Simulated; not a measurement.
{"formula": "Ti11O14", "space_group": "P-1", "property": "effective masses", "method": {"name": "r²SCAN+U without spin–orbit coupling or phonons, as the bare bands' conductivity masses, averaged over each edge's carriers at 300 K", "program": "The DFT code and BoltzTraP2 26.3.1", "known_error": "We have no test on magnets, whose masses depend strongly on the functional and the U."}, "notes": ["A carrier's mass is the harmonic mean over directions.", "The distance to the next band is the least at one k-point, among the states within 0.1 eV of the edge.", "The moments are held in their order, which a real crystal may have lost at 300 K. Another order, even of nearly the same energy, can halve or double a heavy mass.", "Values are capped at 50 mₑ. A heavier mass is only rough, and the interpolation's noise can make it far too light.", "These masses can depend strongly on the U, and with the same U two codes differed by a quarter in one of our tests. Real carriers in such a crystal may hop as small polarons, which are left out.", "The remaining notes are on the crystal's structure and ground state.", "r²SCAN+U can choose the wrong magnetic order, or give one to a crystal that really has none.", "A U can give moments to a compound with one d electron that really has none, as it does the metal SrVO₃, and VO₂, whose ions really pair.", "With a U, an order of the d orbitals can distort a crystal far more than it really does."], "caution": "Some of these results are doubtful; see the notes after them.", "structure": {"cell": {"a": 5.144, "b": 5.173, "c": 10.763, "alpha": 85.24, "beta": 77, "gamma": 70.31}, "sites": [["Ti", "1a", 0, 0, 0], ["Ti", "2i", 0.0715, 0.4933, 0.8516], ["Ti", "2i", 0.2014, 0.5098, 0.5824], ["Ti", "2i", 0.2657, 0.0027, 0.4309], ["Ti", "2i", 0.3749, 0.4924, 0.2697], ["Ti", "2i", 0.4378, 0.0041, 0.1363], ["O", "2i", 0.0465, 0.7339, 0.4247], ["O", "2i", 0.1168, 0.2398, 0.2858], ["O", "2i", 0.1786, 0.7467, 0.1399], ["O", "2i", 0.2352, 0.2533, 0.0024], ["O", "2i", 0.3005, 0.753, 0.8628], ["O", "2i", 0.4055, 0.2369, 0.7183], ["O", "2i", 0.4847, 0.74, 0.5607]], "relaxed_in": "r²SCAN+U (U = 1.4 eV on Ti)", "starting_structure": "a calculated one from the Materials Project"}, "values": {"electron_mass_mₑ": 1.0, "electron_masses_by_direction_mₑ": {"along [1−10]": 0.35, "at 4° from [110]": 33, "at 4° from the normal to the ab plane": "over 50"}, "electron_density_of_states_mass_mₑ": 2.6, "effective_density_of_conduction_states_at_300_K_per_cm3": 1.1e+20, "distance_to_the_next_conduction_band_of_its_spin_eV": 0.09, "hole_mass_mₑ": 2.7, "hole_masses_by_direction_mₑ": {"along [1−10]": 0.92, "normal to the ab plane": "over 50", "along [110]": "over 50"}, "hole_density_of_states_mass_mₑ": 9.4, "effective_density_of_valence_states_at_300_K_per_cm3": 7.2e+20, "distance_to_the_next_valence_band_of_its_spin_eV": 0.08}, "ground_state": {"method": "r²SCAN+U", "program": "dft", "energy_above_hull_meV_per_atom": 43, "magnetic_order": "antiferromagnetic"}, "notes_on_the_results": {"notes": ["Electrons: 0.35 mₑ along [1−10], 32.6 at 4° from [110] and 50 at 4° from the normal to the ab plane, with a harmonic mean of 1.03. Their density-of-states mass, with all bands and valleys, is 2.62 mₑ. At the edge's own wavevector, the next band of its spin lies 0.19 eV higher. Among the states within 0.1 eV of the edge, that vertical distance falls to about 0.09 eV.", "Holes: 0.92 mₑ along [1−10], 51 normal to the ab plane and 150 along [110], with a harmonic mean of 2.69. Their density-of-states mass, with all bands and valleys, is 9.40 mₑ. At the edge's own wavevector, the next band of its spin lies 0.23 eV lower. Among the states within 0.1 eV of the edge, that vertical distance falls to about 0.08 eV.", "The real crystal may be a metal, without these band edges.", "The magnetic cell is twice as large as the crystal's primitive cell. That folds the bands, so the next band can be the same one, brought from another wavevector.", "The remaining notes are on the crystal's structure and ground state.", "The crystal's relaxation began in space group C2/m with 25 atoms in the primitive cell, and didn't keep that symmetry.", "The lowest calculated mixture of competing phases rests on the fitted energy of Ti, with which that metal's compounds are usually off by 0.1 eV for each of its atoms, and seldom by over 0.3. Alloys and other metal-rich compounds of Ti are left out in r²SCAN+U, and one of them might lower the mixture.", "Against the structure on which the magnetic orders were first compared, the lowest one's relaxation shifts atoms by up to 0.13 Å."]}, "run_times": {"this_property": ["r²SCAN+U single point with band energies, 7 runs (50 atoms, 84 k-points, spin-polarised): from 1.9 min (bands at 1 k-point) to 23 min (bands at 320 k-points) on 16 vCPUs, summing to 71 min.", "BoltzTraP2, band interpolation and Boltzmann transport (50 atoms, 32 bands, 747 irreducible k-points): 46 s on 4 vCPUs (AMD EPYC).", "Together these used 19 vCPU-hours."]}}